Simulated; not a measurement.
{"formula": "GeS2", "space_group": "Fdd2", "property": "band gap", "method": {"name": "HSE06, without phonons or spin–orbit coupling, but for the values that name the coupling", "program": "dft", "known_error": "In our tests on 150 semiconductors to which it gave 1 to 4 eV, HSE06 missed the measured gap by 0.3 eV on average, and was up to about 1 eV too narrow in ionic ones."}, "notes": ["HSE06's band edges were sought on its k-mesh, at points where the ground state's bands lie at or near their edges, and where its own levels pointed to a narrower gap. So a place that symmetry doesn't fix is usually taken from those bands, and is only rough.", "Coordinates of k are in the reciprocal axes of the conventional cell."], "values": {"band_gap_eV": 3.53, "gap_type": "indirect", "valence_top_at": "near k = (0.98, 0.94, 0.22)", "conduction_bottom_at": "near k = (0.04, 0.44, 0.17)", "least_direct_gap_eV": 3.6, "least_direct_gap_at": "near k = (0.04, 0.44, 0.17)", "band_gap_with_spin_orbit_eV": 3.53}, "measured": ["Measured on GeS2 (amorphous): optical gap 3.07 eV (298 K, Tauc gap).", "Measured on GeS2 (amorphous): optical gap 3.15 eV.", "Measured on GeS2 (amorphous): optical gap 3.2 eV (298 K, approximate)."], "structure": {"cell": {"a": 11.762, "b": 22.525, "c": 6.885}, "sites": [["Ge", "8a", 0, 0, 0], ["Ge", "16b", 0.1243, 0.1124, 0.2664], ["S", "16b", 0.0497, 0.4258, 0.3032], ["S", "16b", 0.0595, 0.3716, 0.8174], ["S", "16b", 0.0907, 0.2712, 0.4115]], "relaxed_in": "r²SCAN+rVV10", "starting_structure": "a calculated one from the Materials Project"}, "ground_state": {"method": "r²SCAN+rVV10", "program": "dft", "energy_above_hull_meV_per_atom": 6, "band_gap_eV": 2.72, "magnetic_order": "none"}, "notes_on_the_results": {"notes": ["Spin–orbit coupling doesn't change the gap in r²SCAN on this structure, and so is taken not to change HSE06's.", "The remaining notes are on the crystal's structure and ground state.", "The crystal's relaxation began in space group P1 with 18 atoms in the primitive cell, and ended within 0.03 Å of the higher symmetry of space group Fdd2.", "The crystal lies 6 meV per atom above another structure of this formula, a measured one (COD 1528803) in space group I-42d."]}, "run_times": {"this_property": ["HSE06 single point with band energies (18 atoms, 24 k-points, bands at 8 k-points): 36 s on 32 vCPUs (AMD EPYC).", "r²SCAN single point (18 atoms, 24 k-points): 13 s on 4 vCPUs (AMD EPYC).", "r²SCAN single point (18 atoms, 108 k-points): 18 s on 16 vCPUs (AMD EPYC).", "r²SCAN single point with band energies, 3 runs (18 atoms, 24 k-points): from 16 s (bands at 46 k-points) to 23 s (bands at 106 k-points) on 16 vCPUs (AMD EPYC), summing to 58 s.", "r²SCAN+SOC single point with band energies (18 atoms, 24 k-points, with a search for the band edges over many further k-points): 2.3 min on 16 vCPUs (AMD EPYC).", "Together these used 77 vCPU-minutes.", "Of these, the runs added for a study of the band edges with spin–orbit coupling (methods run: r²SCAN, r²SCAN+SOC) used 57 vCPU-minutes.", "A calculation may also rest on runs that weren't added for it."]}}